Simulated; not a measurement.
{"formula": "CoGe3", "space_group": "I4_1/acd", "property": "relaxed structure and formation energy", "method": {"name": "r²SCAN", "program": "dft", "known_error": "On magnetic metals in our tests, it missed measured formation enthalpies by 0.08 eV per atom and volumes by 2% on average. Its competing phases and elements may have used any of our builds. Put on one zero, their energies agreed within 0.13 meV per atom in nine of ten, but about one magnetic run in fifty ended in another state."}, "notes": ["The hull is built from a list of measured and predicted phases of these elements, in the same method. Most of those were relaxed by a learned potential and then loosely by DFT, which in a few left the potential's cell as it was.", "In our tests the cohesive energies of 22 transition metals missed by 0.4 eV per atom on average, and a compound carries its elements' errors in proportion.", "The states at the Fermi level are averaged over about 0.1 eV.", "A label such as Ge1 counts that element's sites, in the structure's order.", "The formation energy is relative to ferromagnetic fcc Co (lower in r²SCAN than its usual form) and diamond Ge.", "r²SCAN puts the magnetic metals Cr, Fe and Co too low in energy beside many of their compounds, so one that has been made can seem unstable, most of all where that element is among its competing phases. In our tests, the formation energies of CoSb, Co₂P, Zr₂Co, HfCo₂, FeGe, FeSi and Cr₃Si lay about 0.1 to 0.2 eV per atom above measured ones, but those of Pt's alloys with Cr or Fe (CrPt₃, FePt, FePt₃ and Fe₃Pt) lay about as far below."], "caution": "Some of these results are doubtful; see the notes after them.", "structure": {"origin_choice": 2, "cell": {"a": 5.647, "c": 31.102}, "sites": [["Co", "16d", 0, 0.25, 0.3339], ["Ge", "16f", 0.155, 0.405, 0.125], ["Ge", "32g", 0.2399, 0.0089, 0.0406]], "relaxed_in": "r²SCAN", "before_relaxation": {"source": "a guess, made by putting other elements into another crystal's structure, and relaxing or resizing it with learned potentials", "space_group": "I4_1/acd", "origin_choice": 2, "cell": {"a": 5.654, "c": 30.807}, "sites": [["Co", "16d", 0, 0.25, 0.3335], ["Ge", "16f", 0.1556, 0.4056, 0.125], ["Ge", "32g", 0.2398, 0.0085, 0.0407]]}}, "values": {"formation_energy_eV_per_atom": 0.088, "energy_above_hull_meV_per_atom": 140, "cohesive_energy_eV_per_atom": 4.0, "band_gap_eV": 0.0, "states_at_fermi_level_per_eV_per_atom": 0.37, "unenhanced_sommerfeld_coefficient_mJ_per_K2_per_mol_of_atoms": 0.88, "density_g_per_cm3": 7.42, "volume_Å3_per_atom": 15.49, "magnetic_order": "antiferromagnetic", "kind_of_order_is_decided_in_this_method": false, "net_moment_μB_per_formula_unit": 0.0, "dimensions_of_bonding": 3, "is_polar": false, "nearest_neighbours_Å": {"Co–Ge": 2.4, "Ge–Ge": 2.48}, "neighbours": {"Co": "8 Ge (2 at 2.40, 2 at 2.41 and 4 at 2.49 Å) and 1 Co at 2.56 Å", "Ge1": "3 Ge (1 at 2.48 and 2 at 2.75 Å) and 4 Co at 2.49 Å", "Ge2": "2 Co at 2.40 and 2.41 Å and 6 Ge (1 at 2.53, 1 at 2.75 and 4 at 2.83 Å)"}, "lowest_mixture_of_other_formulas": [{"formula": "CoGe", "space_group": "Pnma", "share_of_atoms": 0.5, "formation_energy_eV_per_atom": -0.104, "structure_is_by_analogy": true}, {"formula": "Ge", "share_of_atoms": 0.5}], "energy_above_that_mixture_meV_per_atom": 140}, "notes_on_the_results": {"notes": ["DFT reaches this structure both by itself and after a learned potential has taken the relaxation's first steps. No distortion of lower symmetry was looked for, except any that an order of spins or orbitals brings, so the crystal may be unstable against one.", "Another structure of this formula, one built by analogy with a form of CoSn₃, in space group Cmce, is level with the crystal, and has nearly the same volume.", "The relaxed crystal is itself among the listed phases, one built by analogy with a form of CoSn₃.", "The magnetic order is undecided, since the lowest states are too close to rank with confidence. DFT often gives a metal weak moments that the real one lacks, so this one's may not be real."]}, "run_times": {"relaxation_and_ground_state": ["The learned potential PET-OMat, first guess at the structure, which DFT may not use (32 atoms): 9 s on 4 vCPUs (AMD EPYC).", "r²SCAN single point, 3 runs (32 atoms, 25 k-points, spin-polarised): 35 to 55 s each on 4 vCPUs (Intel Xeon), summing to 2.3 min.", "r²SCAN single point, 32 runs: from 14 s (32 atoms, 100 k-points, light settings) to 6.6 min (32 atoms, 100 k-points, spin-polarised, light settings) on 16 vCPUs, summing to 63 min.", "r²SCAN relaxation, 3 runs (32 atoms): from 9 s (49 k-points, 4 steps) to 51 s (100 k-points, 6 steps) on 16 vCPUs, summing to 83 s.", "r²SCAN single point with band energies (32 atoms, 243 k-points, bands at 65 k-points, spin-polarised): 5.0 min on 16 vCPUs (Intel Xeon).", "Together these used 19 vCPU-hours."]}}